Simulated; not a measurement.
{"formula": "FeGa2Se2S2", "space_group": "C2", "property": "band gap and magnetic moments under pressure", "method": {"name": "r²SCAN, from cells of slightly less and more volume with the shape and atoms relaxed, at 0 K", "program": "dft", "known_error": "In our tests of r²SCAN on nine mostly stiff crystals without moments, the gap's dE/d ln V was on average 1.0 eV from the measured one and its dE/dP 7 meV per GPa, though a soft crystal's error per GPa can be many times that, and those tests say nothing of a magnet's slopes."}, "notes": ["The remaining notes are on the crystal's structure and ground state.", "r²SCAN can choose the wrong magnetic order, or give one to a crystal that really has none."], "caution": "Some of these results are doubtful; see the notes after them.", "structure": {"cell": {"a": 7.714, "b": 10.479, "c": 5.458, "beta": 133.68}, "sites": [["Fe", "2a", 0, 0, 0], ["Ga", "2a", 0, 0.492, 0], ["Ga", "2b", 0, 0.7375, 0.5], ["Se", "4c", 0.2355, 0.359, 0.4987], ["S", "4c", 0.2394, 0.6184, 0.9896]], "relaxed_in": "r²SCAN", "starting_structure": "a calculated one from the Open Quantum Materials Database"}, "values": {"gap_slope_with_pressure_meV_per_GPa": -12.1, "gap_slope_with_log_volume_eV": 0.54, "least_direct_gap_slope_with_log_volume_eV": 0.39, "log_moment_slope_with_log_volume": 0.07, "hydrostatic_bulk_modulus_GPa": 44.8}, "ground_state": {"method": "r²SCAN", "program": "dft", "energy_above_hull_meV_per_atom": 18, "band_gap_eV": 0.65, "magnetic_order": "antiferromagnetic"}, "notes_on_the_results": {"notes": ["With 2% less and more volume (steps of 0.02 in ln V), and the shape and atoms relaxed, in the same magnetic order, the pressure changes by +0.93 and −0.86 GPa, which is a bulk modulus of 44.8 GPa. Each 1% of volume changes a by 0.30%, b by 0.31% and c by 0.37%, and the angles too.", "The r²SCAN gap changes by −11 meV when squeezed and by +11 meV when stretched, so dE/d ln V is 0.54 eV and dE/dP is −12.1 meV per GPa.", "The least direct gap changes by −8 meV when squeezed and by +8 meV when stretched, so its dE/d ln V is 0.39 eV and its dE/dP is −8.6 meV per GPa.", "The integral of the spin density's size, which is 0.56 μB per atom, changes by −0.15% when squeezed and by +0.14% when stretched, so d ln m/d ln V is 0.07.", "A slope of under 1 eV in the volume is within the method's error, so even its sign is unsure.", "The remaining notes are on the crystal's structure and ground state.", "Without a U, the gap in r²SCAN of a compound with moments on an open d shell can be several times too narrow."]}, "run_times": {"this_property": ["r²SCAN relaxation in a fixed cell, 11 runs (14 atoms, 140 k-points, spin-polarised): from 41 s (1 step) to 1.8 min (5 steps) on 16 vCPUs (AMD EPYC), summing to 14 min.", "r²SCAN single point with band energies, 3 runs (14 atoms, 140 k-points, bands at 56 k-points, spin-polarised): 39 to 42 s each on 16 vCPUs (AMD EPYC), summing to 2.0 min.", "Together these used 4.2 vCPU-hours."]}}